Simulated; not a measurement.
{"formula": "KSrUCl6", "space_group": "P-31c", "property": "magnetic ordering temperature, exchange couplings and magnons", "method": {"name": "r²SCAN+U (U = 1 eV on uranium) fit to collinear orders' energies, with a classical Monte Carlo", "program": "The DFT code and UppASD 6.0.2", "known_error": "Our tests had too few crystals with such spins to give its error."}, "notes": ["These values belong to the calculated collinear order, which may well not be the real one, and another order would have others.", "The couplings are from the energies of collinear orders, with the relaxed crystal held. 9 runs were made, in cells of up to 36 atoms. The k-meshes have 9 to 18 points.", "The remaining notes are on the crystal's structure and ground state.", "The ground state's moments on uranium are the spins alone, without the orbital moments that spin–orbit coupling brings. The real moments on uranium, and their order, may be quite different, or they may vanish.", "In our tests on UO₂, CeO₂ and CeF₃, the gap in r²SCAN+U was about 1 to 3 eV too narrow (against the measured gaps in Chen and Kaltsoyannis, J. Phys. Chem. C 126, 11426, 2022; Lukens et al., Chemical Science, 2023; and Itoh et al., Journal of Luminescence, 2009).", "With spin–orbit coupling a gap in r²SCAN+U is usually too narrow, so it needn't be nearer the real one than the gap without.", "r²SCAN+U can choose the wrong magnetic order, or give one to a crystal that really has none."], "caution": "Some of these results are doubtful; see the notes after them.", "structure": {"cell": {"a": 7.466, "c": 12.885}, "sites": [["K", "2b", 0, 0, 0], ["Sr", "2c", "1/3", "2/3", 0.25], ["U", "2d", "2/3", "1/3", 0.25], ["Cl", "12i", 0.0121, 0.3664, 0.6317]], "relaxed_in": "r²SCAN+U (U = 1 eV on uranium)", "starting_structure": "a calculated one from the Alexandria database"}, "values": {"curie_temperature_K": null}, "ground_state": {"method": "r²SCAN+U", "program": "dft", "energy_above_hull_meV_per_atom": 55, "magnetic_order": "ferromagnetic", "kind_of_order_is_decided_in_this_method": false}, "notes_on_the_results": {"notes": ["Because of the f moments of U, none of the figures below is given as a value.", "They are fitted to E = −Σ J e·e over pairs of unit vectors, so a positive J favours parallel spins. There are 2 couplings, out to 7.8 Å, which take in those of longer bonds. The fit misses the energies by 0.00 meV per spin, where those energies span 0.03 meV per spin. The spins are U 3.0 μB, by the orders' net moments. Spin–orbit coupling is left out, and the functional describes the f moments of U badly, so what follows may be far from the truth.", "No coupling reaches 0.01 meV, so its spins are as good as free, and there are no values.", "The remaining notes are on the crystal's structure and ground state.", "The magnetic order is undecided, since the lowest states are too close to rank with confidence. The spins lie 7.5 Å or more apart and hardly couple, so they would be paramagnetic at all but the lowest temperatures."]}, "run_times": {"this_property": ["r²SCAN+U single point, 2 runs (18 atoms, 18 k-points, spin-polarised): 81 to 89 s each on 4 vCPUs (Intel Xeon).", "r²SCAN+U single point, 7 runs (36 atoms, spin-polarised): from 27 s to 97 s (both of those: 12 k-points) on 16 vCPUs, summing to 6.1 min.", "Together these used 1.8 vCPU-hours."]}}